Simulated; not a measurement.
{"formula": "K3MnIn3Br8", "space_group": "R-3m", "property": "magnetic ordering temperature, exchange couplings and magnons", "method": {"name": "r²SCAN+U+rVV10 (U = 1.7 eV on Mn) fit to collinear orders' energies, with a classical Monte Carlo", "program": "The DFT code and UppASD 6.0.2", "known_error": "On oxides and fluorides with a U it was mostly too low, and came within a quarter of the measured ordering temperature for 7 of 9 in our first test but only 1 of 11 in a second, where it gave 0.1 to 2 times the measured one, and it was far too high for a ferromagnetic iodide."}, "notes": ["These values belong to the calculated collinear order, which may well not be the real one, and another order would have others.", "The couplings are from the energies of collinear orders, with the relaxed crystal held. 6 runs were made, in cells of up to 30 atoms. The k-meshes have 8 to 16 points.", "The model leaves out anisotropy, which can hold a collinear order against a small gain.", "The Curie–Weiss temperature is much rougher than an ordering temperature, and can have the wrong sign where couplings compete.", "A coupling's neighbours are the number of such pairs that an atom of its first site has, on average.", "With the same couplings, quantum spins S would have mean-field and Curie–Weiss temperatures (S + 1)/S times as large as these classical ones.", "With a U the couplings and magnons may still be too strong. Classical spins order too low, which can hide that in the temperature.", "The remaining notes are on the crystal's structure and ground state.", "In our tests on five chlorides and bromides, the gap in r²SCAN with a U was up to 1.5 eV too narrow.", "r²SCAN+U+rVV10 can choose the wrong magnetic order, or give one to a crystal that really has none."], "caution": "Some of these results are doubtful; see the notes after them.", "values": {"curie_temperature_K": null, "mean_field_temperature_K": null, "curie_weiss_temperature_K": -1.6, "model_keeps_the_order": false, "magnon_bandwidth_meV": null, "mean_spins_with_what_they_induce_μB": {"Mn": 5.0}, "chief_couplings": [{"pair": "Mn–Mn", "distance_Å": 9.14, "neighbours": 6, "J_meV": -0.02}, {"pair": "Mn–Mn", "distance_Å": 9.2, "neighbours": 6, "J_meV": -0.05}]}, "structure": {"cell": {"a": 9.202, "c": 22.321}, "sites": [["K", "9d", 0.5, 0, 0.5], ["Mn", "3a", 0, 0, 0], ["In", "9e", 0.5, 0, 0], ["Br", "6c", 0, 0, 0.2478], ["Br", "18h", 0.1401, 0.8599, 0.0709]], "relaxed_in": "r²SCAN+U+rVV10 (U = 1.7 eV on Mn)", "starting_structure": "a calculated one from the Alexandria database"}, "ground_state": {"method": "r²SCAN+U+rVV10", "program": "dft", "energy_above_hull_meV_per_atom": 61, "magnetic_order": "ferromagnetic", "kind_of_order_is_decided_in_this_method": false}, "notes_on_the_results": {"notes": ["They are fitted to E = −Σ J e·e over pairs of unit vectors, so a positive J favours parallel spins. There are 2 couplings, out to 9.2 Å, which take in those of longer bonds. The fit misses the energies by 0.00 meV per spin, where those energies span 0.28 meV per spin. One of the orders lies 0.28 meV per spin below the calculated order.", "All of one atom's couplings add up to: Mn −0.42 meV.", "Cooled in UppASD, the model ends in a spiral or canted state, 0.29 meV per spin below this order. In that state the Mn–Mn pairs at 9.14 Å that are parallel in this order have a mean cosine of −0.13, and the Mn–Mn pairs at 9.20 Å that are parallel in this order have a mean cosine of −0.48.", "In a classical Monte Carlo (UppASD) the cooled state orders at 0.26 K, against 0.58 K in mean field. Since that state isn't the collinear order that was calculated, neither of its temperatures is given as a value. Many other orders have almost the same energy, and the order in which the simulated sample began may only be frozen in, so the Monte Carlo's figure is an upper bound.", "The remaining notes are on the crystal's structure and ground state.", "The magnetic order is undecided, since the lowest states are too close to rank with confidence. The spins lie 9.1 Å or more apart and hardly couple, so they would be paramagnetic at all but the lowest temperatures."]}, "run_times": {"this_property": ["r²SCAN+U+rVV10 single point, 6 runs (30 atoms, spin-polarised): from 7 s (8 k-points) to 18 s (15 k-points) on 16 vCPUs, summing to 74 s.", "UppASD, classical Heisenberg Monte Carlo temperature scan with the model's ground state (1 spin and 6 couplings per cell, supercells of some thousands of spins): 2.0 min on 16 vCPUs (AMD EPYC).", "Together these used 52 vCPU-minutes."]}}